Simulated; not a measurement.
{"formula": "Mg3Rh4Ga", "space_group": "R-3m", "property": "plasma frequency and Fermi velocity", "method": {"name": "r²SCAN", "program": "The DFT code and BoltzTraP2 26.3.1", "known_error": "In our tests on 28 metals, its plasma frequencies missed the measured ones by 13% in the median and were mostly too high, most of all in the magnets Fe and FeSn, at 1.7 and 2.6 times the measured."}, "notes": ["BoltzTraP2 interpolated the bands from 1248 irreducible k-points. The sums over the Fermi surface are at 300 K, without spin–orbit coupling. The plasma frequency is Drude's, unscreened. All electrons are taken to have one mean free path λ, which isn't calculated. Correlations that make electrons heavier are left out."], "structure": {"cell": {"a": 4.326, "c": 21.188}, "sites": [["Mg", "3a", 0, 0, 0], ["Mg", "6c", 0, 0, 0.2515], ["Rh", "6c", 0, 0, 0.1281], ["Rh", "6c", 0, 0, 0.3785], ["Ga", "3b", 0, 0, 0.5]], "relaxed_in": "r²SCAN", "starting_structure": "a calculated one from the Alexandria database"}, "values": {"plasma_frequency_eV": 6.08, "rms_fermi_velocity_1e5_m_per_s": 7.24, "resistivity_times_mean_free_path_1e-16_ohm_m2": 9.88, "lowest_plasma_frequency_eV": 6.07, "highest_plasma_frequency_eV": 6.11, "resistivity_times_mean_free_path_along_best_axis_1e-16_ohm_m2": 9.68, "resistivity_times_mean_free_path_along_worst_axis_1e-16_ohm_m2": 9.99}, "ground_state": {"method": "r²SCAN", "program": "dft", "energy_above_hull_meV_per_atom": 0, "magnetic_order": "none"}, "notes_on_the_results": {"notes": ["The plasma frequency is 6.07 eV in the ab plane and 6.11 along c, with a root mean square of 6.08. On their own k-mesh, these sums have 0.39 states per eV and atom at the Fermi level.", "The resistivity times λ is 9.99 × 10⁻¹⁶ Ω m² in the ab plane and 9.68 along c, with a harmonic mean of 9.88."]}, "run_times": {"this_property": ["r²SCAN single point with band energies (8 atoms, 500 k-points, bands at 98 k-points): 16 s on 4 vCPUs (AMD EPYC).", "r²SCAN single point with band energies, 6 runs (8 atoms, 500 k-points): from 8 s (bands at 320 k-points) to 16 s (bands at 1,248 k-points) on 16 vCPUs (AMD EPYC), summing to 68 s.", "BoltzTraP2, band interpolation and Boltzmann transport, 4 runs (8 atoms, 6 bands): from 8 s (213 irreducible k-points) to 13 s (1,248 irreducible k-points) on 4 vCPUs (AMD EPYC), summing to 43 s.", "Together these used 22 vCPU-minutes."]}}